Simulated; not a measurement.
{"formula": "BaIr2Sn4", "space_group": "Pnma", "property": "orbital make-up of the electronic states", "method": {"name": "r²SCAN, with Löwdin's projections of the states", "program": "our DFT code", "known_error": "In our tests on 61 crystals, our DFT code and VASP agreed within 0.05 eV on a centre and 1 point on a share nine times in ten, but another choice of orbitals often changes a share by 10 to 60% of itself, and typically moves a centre by 0.1 eV, or by 0.3 for an early metal's d and 0.7 for a metal's p."}, "notes": ["Our DFT code projects the states on free atoms' orbitals, made orthogonal by Löwdin's method, and our own script averages over energy, so counts and shares are approximate.", "A shell's centre is the mean energy of the middle 80% of its filled states, over all its element's atoms, and its marks are the means around their 10% and 90% points. Its count includes its share of the bonds, so a formally empty shell has one too.", "Energies are from the Fermi level, and states are counted down to −12 eV, or −17 for Ba 5p, Sn 5s and Sn 5p. A shell may have gaps between its marks, so its centre is a mean and needn't be a level. Weight in a distant band can pull a mark far out, and the centre too.", "Densities of states are of both spins, and are converged to about 5%, except beside narrow peaks and in dips. Those at the Fermi level are averaged over about 0.1 eV, so beside a steep edge they take in its tail.", "The rest of the states lies in shells that aren't named, such as most elements' outer s, or in no orbital, as between the atoms. Most metals' empty p shells aren't projected on, so their neighbours' counts and shares take in part of that weight.", "The empty d shell of Ba is projected on for the shares, and not for the counts.", "The d shell of Ba is wide enough to take in part of the neighbours' states, so its weight at the Fermi level can be too high.", "These states are calculated without spin–orbit coupling, which would split Ba 5p, Ir 5d and Sn 5p."], "values": {"filled_shells": {"Ba 5p": {"electrons_per_atom": 5.9, "centre_eV": -13.32, "lower_mark_eV": -13.5, "upper_mark_eV": -10.8}, "Ir 5d": {"electrons_per_atom": 8.2, "centre_eV": -2.45, "lower_mark_eV": -4.4, "upper_mark_eV": -1.0}, "Sn 5s": {"electrons_per_atom": 1.5, "centre_eV": -7.32, "lower_mark_eV": -9.8, "upper_mark_eV": -2.7}, "Sn 5p": {"electrons_per_atom": 2.7, "centre_eV": -3.17, "lower_mark_eV": -7.9, "upper_mark_eV": -0.6}}, "states_at_the_fermi_level_per_eV_per_atom": 0.31, "mean_states_per_eV_per_atom_in_ranges_from_the_fermi_level": {"−1.5 to 0 eV": 0.63, "−0.3 to 0 eV": 0.38, "0 to 0.3 eV": 0.3, "0 to 1.5 eV": 0.3}, "shares_at_the_fermi_level_percent": {"Sn 5p": 47, "Ir 5d": 28, "Ba 5d": 11, "Sn 5s": 7, "the rest": 7}, "states_at_the_fermi_level_per_eV_per_atom_of_its_element": {"Ba 5d": 0.24, "Ir 5d": 0.3, "Sn 5s": 0.037, "Sn 5p": 0.25}}, "structure": {"cell": {"a": 19.001, "b": 4.582, "c": 7.299}, "sites": [["Ba", "4c", 0.1417, 0.25, -0.0016], ["Ir", "4c", 0.2121, 0.25, 0.5105], ["Ir", "4c", 0.4647, 0.25, 0.7592], ["Sn", "4c", 0.0682, 0.25, 0.4818], ["Sn", "4c", 0.304, 0.25, 0.2168], ["Sn", "4c", 0.3183, 0.25, 0.8064], ["Sn", "4c", 0.47, 0.25, 0.3624]], "relaxed_in": "r²SCAN", "starting_structure": "a calculated one from the Alexandria database"}, "ground_state": {"method": "r²SCAN", "program": "our DFT code", "energy_above_hull_meV_per_atom": 44, "magnetic_order": "none"}, "notes_on_the_results": {"notes": ["Within 1.5 eV of the Fermi level the density of states, per eV and atom and averaged over about 0.1 eV, is highest (0.83) at −1.05 eV. Within 1.5 eV of the Fermi level it is lowest (0.22) at +1.00 eV."]}, "run_times": {"this_property": ["Our DFT code, r²SCAN single point with density of states, 2 runs (28 atoms, 120 k-points, 504-point k-mesh for the density of states): 92 s to 4.3 min each on 16 vCPUs.", "Of these, the runs added for the analysis of the shells (methods run: r²SCAN) used 25 vCPU-minutes.", "Of these, the runs added for the analysis of the Fermi level (methods run: r²SCAN) used 69 vCPU-minutes.", "A calculation may also rest on runs that weren't added for it."]}}